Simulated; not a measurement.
{"formula": "C35H30BrFN4O4", "space_group": "P1", "property": "refractive index and optical absorption", "method": {"name": "r²SCAN+rVV10 by independent particles, moved to HSE06's gap, without excitons, local fields, phonons or spin–orbit coupling", "program": "dft", "known_error": "In our tests on three crystals of molecules or rare-gas atoms the refractive index was 6 to 9% too high, partly because their relaxed cells are denser than the measured ones."}, "notes": ["Local fields, which are strong in a molecule or a molecular ion, would lower the index most along its bonds, and can halve the birefringence, though they hardly changed a carbonate's.", "The onsets rest on HSE06's gap, which is too narrow in such crystals, and leave out excitons, which lower a real edge and so take back much of that error, or reverse it. In our two tests, that gap lay 0.3 and 0.4 eV above the measured edge of absorption.", "Coordinates of k are in the reciprocal axes of the conventional cell.", "The remaining notes are on the crystal's structure and ground state.", "In a crystal of molecules, the gap in r²SCAN+rVV10 was typically 35 to 45% narrower than by G₀W₀ in our tests."], "caution": "The crystal's structure or ground state is in some doubt; see the notes after the results.", "structure": {"cell": {"a": 8.289, "b": 9.558, "c": 11.259, "alpha": 109.7, "beta": 95, "gamma": 111.38}, "sites": [["C", "1a", 0, 0, 0], ["C", "1a", -0.016, 0.4715, 0.4746], ["C", "1a", 0.0072, 0.9641, 0.1097], ["C", "1a", 0.0265, 0.4666, 0.8912], ["C", "1a", 0.0682, 0.3314, 0.8544], ["C", "1a", 0.1157, 0.2533, 0.5004], ["C", "1a", 0.138, 0.6116, 0.8839], ["C", "1a", 0.1351, 0.4706, 0.4301], ["C", "1a", 0.1826, 0.1367, 0.5129], ["C", "1a", 0.1859, 0.084, 0.6253], ["C", "1a", 0.1996, 0.3599, 0.4422], ["C", "1a", 0.2215, 0.3445, 0.8106], ["C", "1a", 0.2693, -0.0404, 0.5783], ["C", "1a", 0.2946, 0.6269, 0.8414], ["C", "1a", 0.2984, 0.7535, 0.2628], ["C", "1a", 0.2976, 0.2209, 0.7604], ["C", "1a", 0.3335, 0.4916, 0.8056], ["C", "1a", 0.3812, 0.6592, 0.196], ["C", "1a", 0.3873, 0.8717, 0.3875], ["C", "1a", 0.4416, 0.2186, 0.9568], ["C", "1a", 0.4783, 0.3264, 0.7388], ["C", "1a", 0.5171, 0.2448, 0.2317], ["C", "1a", 0.551, 0.685, 0.253], ["C", "1a", 0.5573, 0.8994, 0.4452], ["C", "1a", 0.5892, 0.0081, 0.1247], ["C", "1a", 0.5928, 0.1671, 0.123], ["C", "1a", 0.6397, 0.8066, 0.3766], ["C", "1a", 0.6285, 0.6087, 0.7494], ["C", "1a", 0.7576, 0.7334, 0.8777], ["C", "1a", 0.7653, 0.6978, 0.9876], ["C", "1a", 0.7787, 0.2791, 0.1233], ["C", "1a", 0.8761, 0.8853, 0.8845], ["C", "1a", 0.8902, 0.8128, 0.1027], ["C", "1a", 0.8986, 0.3676, 0.5328], ["C", "1a", 0.9663, 0.2598, 0.5465], ["H", "1a", -0.0192, 0.2176, 0.8585], ["H", "1a", 0.091, 0.1178, 0.0045], ["H", "1a", 0.102, 0.0532, 0.2005], ["H", "1a", 0.1039, 0.7156, 0.9127], ["H", "1a", 0.1663, 0.7352, 0.2195], ["H", "1a", 0.2013, 0.5548, 0.3871], ["H", "1a", 0.2914, 0.0168, 0.7954], ["H", "1a", 0.3176, 0.3575, 0.4086], ["H", "1a", 0.314, 0.5654, 0.0991], ["H", "1a", 0.3814, 0.7409, 0.8374], ["H", "1a", 0.3833, 0.1576, 0.2231], ["H", "1a", 0.4529, 0.9231, 0.1131], ["H", "1a", 0.5136, 0.3571, 0.2305], ["H", "1a", 0.5735, 0.668, 0.6998], ["H", "1a", 0.6124, 0.6094, 0.1997], ["H", "1a", 0.5996, 0.2734, 0.325], ["H", "1a", 0.6211, 0.9927, 0.5426], ["H", "1a", 0.643, -0.0489, 0.0467], ["H", "1a", 0.6698, 0.0318, 0.2172], ["H", "1a", 0.6733, 0.581, 0.9841], ["H", "1a", 0.6989, 0.5515, 0.6858], ["H", "1a", 0.7743, 0.8315, 0.4201], ["H", "1a", 0.7894, 0.3998, 0.134], ["H", "1a", 0.7815, 0.3689, 0.568], ["H", "1a", 0.8131, 0.2232, 0.0332], ["H", "1a", 0.8748, 0.2921, 0.2035], ["H", "1a", 0.8717, 0.9132, 0.7987], ["H", "1a", 0.8946, 0.7847, 0.1883], ["H", "1a", 0.9012, 0.1796, 0.5927], ["H", "1a", 0.9057, 0.4579, 0.9241], ["O", "1a", 0.2956, 0.8758, 0.6316], ["O", "1a", 0.4679, 0.1107, -0.0028], ["O", "1a", 0.5137, 0.3676, 0.0117], ["O", "1a", 0.5906, 0.2787, 0.7038], ["N", "1a", 0.2517, 0.067, 0.4255], ["N", "1a", 0.3044, -0.0365, 0.4635], ["N", "1a", 0.3161, 0.1366, 0.8419], ["N", "1a", 0.4816, 0.477, 0.7605], ["Br", "1a", 0.8865, 0.6152, 0.4537], ["F", "1a", 0.0153, 0.0021, 0.6382]], "relaxed_in": "r²SCAN+rVV10", "starting_structure": "a measured one from the Crystallography Open Database"}, "values": {"refractive_index_at_long_wavelengths": 1.74, "electronic_permittivity": 3.04, "refractive_index_at_589_nm": 1.8, "refractive_index_at_589_nm_by_polarisation": {"at 50° from c": 1.69, "at 41° from c": 1.75, "at 25° from b": 1.95}, "birefringence_at_long_wavelengths": 0.199, "birefringence_at_589_nm": 0.259, "abbe_number": 16, "onset_of_direct_absorption_at_1_per_μm_eV": 3.25, "onset_above_band_gap_eV": 0.0, "onset_of_direct_absorption_at_10_per_μm_eV": 3.31, "direct_absorption_at_589_nm_per_μm": 0, "efficiency_of_an_ideal_solar_cell_0.5_μm_thick_by_direct_absorption_percent": 2.1}, "ground_state": {"method": "r²SCAN+rVV10", "program": "dft", "energy_above_hull_meV_per_atom": 239, "magnetic_order": "none"}, "notes_on_the_results": {"notes": ["Every transition is moved up by 0.81 eV, which makes the least direct gap 3.25 eV, as in HSE06. That is also its band gap.", "The transition across r²SCAN+rVV10's least direct gap, at the zone-boundary point k = (0.5, 0, −0.5), is weak: its Kane energy 2|p|²/m is 0.30 eV, as a mean over polarisations. The first transition at that point whose mean Kane energy is 1 eV or more lies 1.80 eV higher. But absorption is strong just above that gap, so the transition across the least direct gap doesn't describe the edge.", "Some polarisation reaches 1 per μm at 3.25 eV, and at 4.31 eV all of them do, a spread of 1.05 eV. The first polarisation lies at 16° from b and the last at 57° from a, 71° apart. In between, the strongest absorption falls back to 0.00 per μm, at 3.81 eV.", "Up to 10 eV, the mean ε₂, smoothed by 0.1 eV, has 6 peaks, of which the lowest in energy and the most prominent are 1.4 at 3.6 eV, 2.6 at 5.2 eV, 5.6 at 6.1 eV and 1.3 at 9.3 eV.", "The remaining notes are on the crystal's structure and ground state.", "The crystal's relaxation moved far from the starting structure.", "Its volume ends 8% smaller than in the measured structure from which it began. The calculation leaves out thermal and zero-point expansion."]}, "run_times": {"this_property": ["HSE06 single point with band energies (75 atoms, 12 k-points, bands at 6 k-points): 1.7 min on 32 vCPUs (Intel Xeon).", "r²SCAN+rVV10 single point with independent-particle optics (75 atoms, 36 k-points, 297 bands, k·p interpolation between the k-points): 3.0 min on 16 vCPUs (Intel Xeon).", "r²SCAN+rVV10 single point with independent-particle optics (75 atoms, 36 k-points, 1 k-point for the optics, 97 empty bands): 2.6 min on 16 vCPUs (Intel Xeon).", "Together these used 2.4 vCPU-hours."]}}